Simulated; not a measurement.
{"formula": "BaZrF6", "space_group": "Cmme", "property": "spin–orbit splittings at the band edges", "method": {"name": "r²SCAN with spin–orbit coupling", "program": "dft", "known_error": "In our tests on 11 semiconductors with no atom heavier than tellurium, r²SCAN's split-off energies were typically 5% under the measured ones (in Carrier and Wei, arXiv:cond-mat/0403409), while its gaps are usually too narrow, and its spin splittings have had only one test against measurement (Sakano et al., arXiv:1205.3005)."}, "notes": ["The bands, and so the gap, were made self-consistent with spin–orbit coupling, with no atom moved.", "The crystal has an inversion, which with time reversal keeps every level twofold, so no band's spins are split.", "Coordinates of k are in the reciprocal axes of the conventional cell.", "The remaining notes are on the crystal's structure and ground state.", "A real form can lie above another if it is made at high pressure or temperature. DFT can also misrank two forms, as r²SCAN puts rutile above anatase, and hcp Co above bcc.", "The gap of a halide in r²SCAN is typically 25 to 35% too narrow, by our tests."], "values": {"r²SCAN_gap_without_the_coupling_eV": 7.19, "r²SCAN_gap_with_the_coupling_eV": 7.17, "valence_top_at": "Γ", "conduction_bottom_at": "zone-boundary point k = (0, 1, 0)", "valence_spin_splitting_meV": 0, "valence_spin_splitting_coefficient_α_eV_Å": 0, "conduction_spin_splitting_meV": 0, "conduction_spin_splitting_coefficient_α_eV_Å": 0}, "structure": {"cell": {"a": 7.626, "b": 11.514, "c": 5.464}, "sites": [["Ba", "4g", 0, 0.25, 0.4377], ["Zr", "4a", 0.25, 0, 0], ["F", "8m", 0, 0.0658, 0.1586], ["F", "16o", 0.1924, 0.1265, 0.7518]], "relaxed_in": "r²SCAN", "starting_structure": "a measured one from the Crystallography Open Database"}, "ground_state": {"method": "r²SCAN", "program": "dft", "energy_above_hull_meV_per_atom": 9, "magnetic_order": "none"}, "notes_on_the_results": {"notes": ["Without the coupling, neither edge is a threefold level that lies clear of the other bands, so no split-off energy is given.", "The remaining notes are on the crystal's structure and ground state.", "The crystal lies 9 meV per atom above another structure of this formula, a measured one (COD 2106543) in space group P2_1/c."]}, "run_times": {"this_property": ["r²SCAN+SOC single point with band energies (16 atoms, 48 k-points, with a search for the band edges over many further k-points): 9 s on 16 vCPUs (AMD EPYC)."]}}